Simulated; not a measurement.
{"formula": "Ag4Zn3Al", "space_group": "I4/mmm", "property": "plasma frequency and Fermi velocity", "method": {"name": "r²SCAN", "program": "The DFT code and BoltzTraP2 26.3.1", "known_error": "In our tests on 28 metals, its plasma frequencies missed the measured ones by 13% in the median and were mostly too high, most of all in the magnets Fe and FeSn, at 1.7 and 2.6 times the measured."}, "notes": ["BoltzTraP2 interpolated the bands from 1972 irreducible k-points. The sums over the Fermi surface are at 300 K, without spin–orbit coupling. The plasma frequency is Drude's, unscreened. All electrons are taken to have one mean free path λ, which isn't calculated. Correlations that make electrons heavier are left out."], "caution": "The crystal's structure or ground state is in some doubt; see the notes after the results.", "structure": {"cell": {"a": 4.136, "c": 14.661}, "sites": [["Ag", "8g", 0, 0.5, 0.1253], ["Zn", "2a", 0, 0, 0], ["Zn", "4e", 0, 0, 0.2497], ["Al", "2b", 0, 0, 0.5]], "relaxed_in": "r²SCAN", "starting_structure": "a calculated one from the Alexandria database"}, "values": {"plasma_frequency_eV": 8.28, "rms_fermi_velocity_1e5_m_per_s": 13.5, "resistivity_times_mean_free_path_1e-16_ohm_m2": 9.96, "lowest_plasma_frequency_eV": 8.06, "highest_plasma_frequency_eV": 8.39, "resistivity_times_mean_free_path_along_best_axis_1e-16_ohm_m2": 9.59, "resistivity_times_mean_free_path_along_worst_axis_1e-16_ohm_m2": 10.8}, "ground_state": {"method": "r²SCAN", "program": "dft", "energy_above_hull_meV_per_atom": 29, "magnetic_order": "none"}, "notes_on_the_results": {"notes": ["The plasma frequency is 8.39 eV in the ab plane and 8.06 along c, with a root mean square of 8.28. On their own k-mesh, these sums have 0.23 states per eV and atom at the Fermi level.", "The resistivity times λ is 9.59 × 10⁻¹⁶ Ω m² in the ab plane and 10.8 along c, with a harmonic mean of 9.96.", "The remaining notes are on the crystal's structure and ground state.", "The crystal's relaxation moved far from the starting structure.", "The crystal's relaxation began in space group Immm with 8 atoms in the primitive cell, and ended within 0.03 Å of the higher symmetry of space group I4/mmm."]}, "run_times": {"this_property": ["r²SCAN single point with band energies (8 atoms, 336 k-points, bands at 110 k-points): 12 s on 4 vCPUs (Intel Xeon).", "r²SCAN single point with band energies, 7 runs (8 atoms, 336 k-points): from 12 s (bands at 278 k-points) to 30 s (bands at 986 k-points) on 16 vCPUs (Intel Xeon), summing to 2.3 min.", "BoltzTraP2, band interpolation and Boltzmann transport, 4 runs (8 atoms, 6 bands): from 9 s (110 irreducible k-points) to 27 s (1,972 irreducible k-points) on 4 vCPUs (AMD EPYC), summing to 57 s.", "Together these used 41 vCPU-minutes."]}}